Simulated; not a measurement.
{"film": "amorphous Ga–Zn oxide (Ga:Zn = 1:1)", "defect": "one added H", "method": "Plane-wave PAW DFT in VASP 6.6.1, with the potentials In_d, Ga_d_GW, Zn, O and H, at 450 eV, in a periodic amorphous cell of about 72 metal atoms, made self-consistent at the one k-point (¼, ¼, ¼). Each run begins with a rough one in PBEsol, which in a charged cell gives a BRMIX warning, as it starts from neutral atoms. Every run is a single point at a structure that r²SCAN relaxed in our DFT code, in a cell that a learned potential had quenched. A defect's structure is a minimum from a search about one site. It needn't be the lowest there, nor its charge the stable one. The cell has one defect for about 100 O, and a uniform background cancels any charge. Its O are matched to the perfect film's by the least movement, which also names any vacant site, and a distance from the defect is from the nearest of that site and its H. r²SCAN and LAK are meta-GGAs, and HSE06 is a screened hybrid. A quadrupole coupling, as NMR sees it, is C_Q = eQV_zz/h, where V_zz is the largest principal value in size of the electric field gradient at the nucleus, with the atoms at rest and no spin. η is that tensor's asymmetry, from 0 to 1, and near 1 the sign of C_Q means little. Q is 2.85783 for ²H, −25.58 for ¹⁷O, 772 for ¹¹⁵In, 107 for ⁷¹Ga and 122 for ⁶⁷Zn, in mb (Pyykkö, Mol. Phys. 116, 1328, 2018), the last good to 8%. The cores are frozen, so their polarisation is left out. The atoms described are any H, any hydroxyl's O, the nearest metal to any H on metal and, where electrons are trapped, the nearby metal or pair of metals whose spheres gain most s electrons in r²SCAN. Beside an H, those must also match the metals that hold the electrons in our DFT code. If that leaves no O or no metal, the most changed one is added, which is that within 4 Å whose 1s level the defect moves most, up or down. In, Ga and Zn count as bonded to O within 2.65, 2.35 and 2.5 Å, and to H within 2.45, 2.2 and 2.25, and H to O within 1.3.", "film's_making": "The film is modelled by 8 cubic, periodic and stoichiometric cells of 162 atoms, with no surface and no hydrogen of their own. A learned potential cooled each from a melt, at 10 K/ps from 1,900 to 700 K, at no pressure. r²SCAN relaxed the cells to zero pressure, though a cube keeps a shear stress of about 1 GPa, and aged them: it put a vacancy (neutral, and +2) or a proton at each O, or a hydride beside each metal atom, relaxed, undid that and relaxed again, and kept any form that was over 0.04 eV lower with no O–O or metal–metal bond. A wider search can still find lower ones. A sputtered or ALD film isn't made so, and its structure may differ.", "known_errors": "Against PySCF's r²SCAN with all electrons in 11 small molecules, the gradients at In, Ga and Zn were on average 10 to 12% too small with the usual potentials, and 2 to 4% with semicore ones, which free the next s and p shells. With either they were about 4% too small at O, and 3% too large at H. In four cells of amorphous InGaZnO₄, semicore potentials raised In's by 10%, Ga's by 9% and Zn's by 4%. No value here is corrected for that. In five defects' cells with the usual potentials, a cutoff of 600 eV or four k-points moved an element's in r²SCAN by under 1% on average. No larger cell was tried, and no second code has repeated a film.", "lab_check": "Against seven measured couplings of Zn, Ga and O in crystalline oxides and hydroxides, r²SCAN's median miss was 20%, which misses our bar of 15%, LAK's 20% and HSE06's 18%. r²SCAN's were 20 to 26% too small at three Ga, 43% at the one Zn, and up to 17% too large at three O. With semicore potentials, which we tried afterwards, its median miss was 18%. We found none at In or H, or in a film.", "series": "Quadrupole couplings: added H atoms in amorphous Ga–Zn oxide (Ga:Zn = 1:1)", "cell": {"name": "cell 8, site 161", "atoms_with_no_defect": "Ga36 Zn36 O90", "side_Å": 12.65, "film's_density_g/cm³": 5.17}, "charge": "+1", "hydrogen_is": "a hydroxyl", "atoms_within_4_Å_of_the_defect_or_described_below,_by_their_numbers_in_this_cell,_xyz_in_Å": "H 162: 0.00 0.00 0.00; O 76: -0.11 -0.94 0.33; O 140: 0.26 1.57 -0.41; Ga 3: 1.52 -1.42 1.14; Zn 69: -1.33 1.60 -1.50; Ga 13: -1.79 -1.77 -0.71; Zn 60: 0.33 2.15 1.45; O 118: -1.62 -0.46 -2.05; Zn 48: 1.43 1.21 -1.94; O 146: -0.91 1.08 2.72; O 161: 2.99 -0.23 1.00; Zn 52: -2.11 -0.48 2.35; O 95: 2.58 -0.29 -1.93; O 82: -2.90 -1.40 0.74; O 110: 2.11 -2.80 0.06; O 93: 1.66 1.48 2.74; O 112: 0.12 1.14 -3.42; O 141: 0.87 -2.34 2.64; Ga 2: -0.58 -0.53 -3.63; O 155: -1.05 -3.48 -0.82; Ga 11: 3.90 -0.40 -0.64; Zn 53: 0.87 3.76 -0.92; Ga 25: 0.72 -3.89 -0.48", "about_this_form": ["The perfect film here is a lower form of the cell, to which the search for this defect led."], "nuclei": [{"nucleus": "²H of atom 162", "is": "a hydroxyl's H", "neighbours_(and_how_many_O_each_metal_has)": "nearest O at 0.999 and 1.65 Å; its O has Ga at 1.89 Å (4 O), Ga at 2.15 Å (5 O)", "C_Q_MHz": {"r²SCAN": 0.194, "LAK": 0.192, "HSE06": 0.194}, "η": {"r²SCAN": 0.13, "LAK": 0.13, "HSE06": 0.13}}, {"nucleus": "¹⁷O of atom 76", "is": "a hydroxyl's O", "neighbours_(and_how_many_O_each_metal_has)": "Ga at 1.89 Å (4 O), Ga at 2.15 Å (5 O); H at 0.999 Å", "from_the_defect_Å": 1.0, "in_the_perfect_film": "Ga at 1.79 Å (4 O), Ga at 1.80 Å (4 O)", "moved_from_there_Å": 0.27, "in_the_perfect_film_in_r²SCAN": {"C_Q_MHz": -5.88, "η": 0.49}, "C_Q_MHz": {"r²SCAN": 6.53, "LAK": 6.34, "HSE06": 6.71}, "η": {"r²SCAN": 0.24, "LAK": 0.33, "HSE06": 0.24}}, {"nucleus": "⁷¹Ga of atom 13", "is": "the most changed metal within 4 Å", "neighbours": "O at 1.86, 1.87, 1.88, 2.09 and 2.15 Å; nearest metal Zn at 2.90 Å", "from_the_defect_Å": 2.61, "in_the_perfect_film": "O at 1.80, 1.84, 1.88 and 1.89 Å; nearest metal Ga at 3.11 Å", "moved_from_there_Å": 0.6, "in_the_perfect_film_in_r²SCAN": {"C_Q_MHz": 7.9, "η": 0.9}, "C_Q_MHz": {"r²SCAN": 19.9, "LAK": 20.4, "HSE06": 20.5}, "η": {"r²SCAN": 0.14, "LAK": 0.14, "HSE06": 0.14}}], "other_atoms_within_4_Å": {"columns": "the atom (and its neighbours), its distance from the defect in Å, C_Q in MHz in the perfect film in r²SCAN, the same here in r²SCAN, LAK and HSE06, and η here in r²SCAN", "rows": ["O 140 (Zn4) 1.65 2.99 2.43 2.34 2.45 0.85", "Ga 3 (4 O) 2.38 -14.8 -8.8 -8.8 -9.2 0.49", "Zn 69 (5 O) 2.56 -36.0 -36.6 -36.9 -38.2 0.57", "Zn 60 (4 O) 2.61 -24.3 -18.5 -18.7 -19.2 0.96", "O 118 (Ga2Zn2) 2.65 -2.90 3.19 3.09 -3.35 1.00", "Zn 48 (4 O) 2.69 -21.4 -13.3 -13.3 -13.7 0.51", "O 146 (GaZn3) 3.07 2.08 2.11 1.97 2.18 0.75", "O 161 (Ga3) 3.16 6.04 6.07 5.67 6.32 0.39", "Zn 52 (4 O) 3.20 21.6 22.0 22.4 22.3 0.40", "O 95 (Ga2Zn) 3.24 5.65 5.38 4.98 5.56 0.38", "O 82 (Ga2Zn2, was Ga2Zn) 3.30 4.26 3.31 3.15 3.45 0.45", "O 110 (Ga2Zn) 3.51 5.31 5.40 5.05 5.57 0.37", "O 93 (Ga2Zn) 3.53 4.79 4.75 4.38 4.97 0.64", "O 112 (Ga2Zn2) 3.61 4.30 4.79 4.50 4.89 0.56", "O 141 (Ga3) 3.63 6.21 6.40 6.03 6.58 0.56", "Ga 2 (4 O) 3.72 -16.5 -16.8 -16.8 -17.5 0.46", "O 155 (Ga2Zn2) 3.73 4.36 3.78 3.57 3.94 0.57", "Ga 11 (4 O) 3.97 -6.2 -6.0 -6.0 -6.4 0.78", "Zn 53 (5 O) 3.97 23.8 20.2 20.5 20.3 0.39", "Ga 25 (4 O) 3.99 20.5 22.7 22.6 23.4 0.36"]}, "run_times": ["r²SCAN ground state, with core levels and field gradients, in VASP, 2 runs (162 to 163 atoms): 559 to 736 s each on 16 vCPUs (AMD EPYC, Intel Xeon).", "LAK ground state, with core levels and field gradients, in VASP (163 atoms): 1,051 s on 16 vCPUs (AMD EPYC).", "HSE06 ground state, with core levels and field gradients, in VASP (163 atoms): 2,984 s on 16 vCPUs (AMD EPYC)."]}